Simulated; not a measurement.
{"series": "H that leaves one passivated site, to end in a back bond (at H123, a dangling bond on Si, backed by two O and one Si) in a stack of SiO₂ on strained Si₀.₇₅Ge₀.₂₅(110), by the charge", "what_changes": "the charge", "about": "These values are gathered from the members' own records, and the series may have further members that aren't given here. A pair of members is compared in the methods that have both. The methods disagree on it if two put it in opposite orders, each by more than any stated margin, and it's otherwise too close to tell if one is within that margin. Signs are counted likewise. A percentage is null where the mean size is within the margin. Agreement between methods doesn't show that they're right.", "quantities": [{"quantity": "the barrier from the start, in eV", "methods_and_checks": ["Plane-wave PAW DFT, with waves that fade out about a cutoff of 510 eV and end at 561, the one k-point (¼, ¼, ¼) and 0.01 eV of Gaussian smearing. A learned potential proposed each route, and r²SCAN and HSE06 each relaxed its ends and its elastic band, unless a member's note says otherwise. The other hybrids are single points on HSE06's path, and the other functionals on r²SCAN's. Each member has its own lowest route, so the partner atoms can differ, as well as what the series changes. A route has a start and an end. Each is this route's own local minimum, with the reactants or the products side by side, and their lowest form can lie well under it. Against 10 measured activation energies of H₂'s reaction with dangling bonds and of the H's loss, with zero-point terms, HSE06 was 0.35 eV off on average (16% of their size). That missed our marks, but beat predicting no change between like cases. The others' mean misses were: HISS 0.36 eV (17%), r²SCAN 0.39 eV (18%). At the Si and Ge of a channel, its barriers counted from H₂ in the gas were on average 0.33 eV too low (21%), and its energies to free an H atom 0.48 eV too high (18%). Some of the measured barriers count from H₂ dissolved in the oxide, which could move that first error by 0.1 eV (6%) either way. Those are all in Si, SiGe, SiC or SiO₂, and no other material's, passivant's or step's energy was checked."], "members": [{"member": "−1", "note": "It breaks Si122–H232. It forms Si113–H232. In HSE06 and r²SCAN H232 ends on Si113 alone, and not midway in a bond. In r²SCAN the program warned that an end may lie above its minimum, which would make the barrier from it too low. In r²SCAN another route's start, with the reactants placed otherwise, lies 2.01 eV under this one's, so the barrier from there is that much higher.", "HSE06": 0.25, "HISS": 0.35, "r²SCAN": 0.23}, {"member": "no added charge", "note": "It breaks Si113–Si122 and Si122–H232. It forms Si113–H232. In HSE06 and r²SCAN H232 ends on Si113 alone, and not midway in a bond.", "HSE06": 2.75, "HISS": 2.91, "r²SCAN": 2.62, "RPBE": 2.49}], "agreement": {"margin": 0.05, "all methods": {"on_each_member's_sign": {"agree": 2, "disagree": 0}, "on_each_pair's_order": {"agree": 1, "disagree": 0}}, "HISS against HSE06": {"on_each_member's_sign": {"agree": 2, "disagree": 0}, "on_each_pair's_order": {"agree": 1, "disagree": 0}, "mean_difference": 0.13, "mean_absolute_difference_as_percent_of_the_mean_size": 8.7, "mean_absolute_difference_in_changes_between_members_as_percent_of_their_mean_size": 2.4}, "r²SCAN against HSE06": {"on_each_member's_sign": {"agree": 2, "disagree": 0}, "on_each_pair's_order": {"agree": 1, "disagree": 0}, "mean_difference": -0.075, "mean_absolute_difference_as_percent_of_the_mean_size": 5.0, "mean_absolute_difference_in_changes_between_members_as_percent_of_their_mean_size": 4.4}}}, {"quantity": "the top's height over the separated reactants, with the site neutral, any molecule in the gas and any carrier at the band edge of Si₀.₇₅Ge₀.₂₅, in eV", "methods_and_checks": ["Plane-wave PAW DFT, with waves that fade out about a cutoff of 510 eV and end at 561, the one k-point (¼, ¼, ¼) and 0.01 eV of Gaussian smearing. A learned potential proposed each route, and r²SCAN and HSE06 each relaxed its ends and its elastic band, unless a member's note says otherwise. The other hybrids are single points on HSE06's path, and the other functionals on r²SCAN's. Each member has its own lowest route, so the partner atoms can differ, as well as what the series changes. A route has a start and an end. Each is this route's own local minimum, with the reactants or the products side by side, and their lowest form can lie well under it. Against 10 measured activation energies of H₂'s reaction with dangling bonds and of the H's loss, with zero-point terms, HSE06 was 0.35 eV off on average (16% of their size). That missed our marks, but beat predicting no change between like cases. The others' mean misses were: HISS 0.36 eV (17%), r²SCAN 0.39 eV (18%). At the Si and Ge of a channel, its barriers counted from H₂ in the gas were on average 0.33 eV too low (21%), and its energies to free an H atom 0.48 eV too high (18%). Some of the measured barriers count from H₂ dissolved in the oxide, which could move that first error by 0.1 eV (6%) either way. Those are all in Si, SiGe, SiC or SiO₂, and no other material's, passivant's or step's energy was checked."], "members": [{"member": "−1", "note": "It breaks Si122–H232. It forms Si113–H232. In HSE06 and r²SCAN H232 ends on Si113 alone, and not midway in a bond. In r²SCAN the program warned that an end may lie above its minimum, which would make the barrier from it too low. In r²SCAN another route's start, with the reactants placed otherwise, lies 2.01 eV under this one's, so the barrier from there is that much higher.", "HSE06": 2.86, "HISS": 3.04, "r²SCAN": 2.79}, {"member": "no added charge", "note": "It breaks Si113–Si122 and Si122–H232. It forms Si113–H232. In HSE06 and r²SCAN H232 ends on Si113 alone, and not midway in a bond.", "HSE06": 2.75, "HISS": 2.9, "r²SCAN": 2.62, "RPBE": 2.49}], "agreement": {"margin": 0.05, "all methods": {"on_each_member's_sign": {"agree": 2, "disagree": 0}, "on_each_pair's_order": {"agree": 1, "disagree": 0}}, "HISS against HSE06": {"on_each_member's_sign": {"agree": 2, "disagree": 0}, "on_each_pair's_order": {"agree": 1, "disagree": 0}, "mean_difference": 0.165, "mean_absolute_difference_as_percent_of_the_mean_size": 5.9, "mean_absolute_difference_in_changes_between_members_as_percent_of_their_mean_size": 27.3}, "r²SCAN against HSE06": {"on_each_member's_sign": {"agree": 2, "disagree": 0}, "on_each_pair's_order": {"agree": 1, "disagree": 0}, "mean_difference": -0.1, "mean_absolute_difference_as_percent_of_the_mean_size": 3.6, "mean_absolute_difference_in_changes_between_members_as_percent_of_their_mean_size": 54.5}}}]}